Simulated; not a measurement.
{"formula": "LiBaBiCl6", "space_group": "P312", "property": "refractive index and optical absorption", "method": {"name": "r²SCAN+rVV10 by independent particles, moved to HSE06's gap, without excitons, local fields, phonons or spin–orbit coupling", "program": "dft", "known_error": "In our tests on 54 crystals with direct gaps over 1.2 eV, it missed the refractive index measured below the gap by 3% on average, while Abbe numbers were about a quarter too high, and absorption near the edge was often only half the measured."}, "notes": ["If p, d or f levels of Bi form a band edge, spin–orbit coupling mixes them, which can shrink the spread between polarisations.", "The onsets share the error of HSE06's gap. In our tests on 56 compounds of Tl, Pb or Bi, HSE06 without spin–orbit coupling missed the measured gap by 0.5 eV on average, and was usually too wide.", "Coordinates of k are in the reciprocal axes of the conventional cell.", "The remaining notes are on the crystal's structure and ground state.", "Without spin–orbit coupling, the gap in r²SCAN+rVV10 of a compound of Pb, Bi or Po can be far wider than the real one, as it is in PbTe and Bi₂Te₃.", "With spin–orbit coupling a gap in r²SCAN+rVV10 is usually too narrow, so it needn't be nearer the real one than the gap without."], "caution": "Some of these results are doubtful; see the notes after them.", "values": {"refractive_index_at_long_wavelengths": 1.85, "electronic_permittivity": 3.44, "refractive_index_at_589_nm": 1.9, "refractive_index_at_589_nm_by_polarisation": {"across c": 1.91, "along c": 1.89}, "birefringence_at_long_wavelengths": 0.02, "birefringence_at_589_nm": 0.023, "abbe_number": 24, "onset_of_direct_absorption_at_1_per_μm_eV": 4.93, "onset_above_band_gap_eV": 0.02, "onset_of_direct_absorption_at_10_per_μm_eV": 5.07, "direct_absorption_at_589_nm_per_μm": 0, "efficiency_of_an_ideal_solar_cell_0.5_μm_thick_by_direct_absorption_percent": 0.0}, "structure": {"cell": {"a": 6.805, "c": 6.595}, "sites": [["Li", "1a", 0, 0, 0], ["Ba", "1d", "1/3", "2/3", 0.5], ["Bi", "1e", "2/3", "1/3", 0], ["Cl", "6l", 0.3176, 0.0255, 0.7703]], "relaxed_in": "r²SCAN+rVV10", "starting_structure": "a calculated one from the Alexandria database"}, "ground_state": {"method": "r²SCAN+rVV10", "program": "dft", "energy_above_hull_meV_per_atom": 52, "magnetic_order": "none"}, "notes_on_the_results": {"notes": ["Every transition is moved up by 0.57 eV, which makes the least direct gap 4.92 eV, as in HSE06. That is also its band gap, to within 0.02 eV.", "The transition across r²SCAN+rVV10's least direct gap, at a point near k = (0.67, −0.33, 0.24), is allowed: its Kane energy 2|p|²/m is 1.55 eV, as a mean over polarisations (2.3 across c and 0.00 along c).", "Some polarisation reaches 1 per μm at 4.92 eV, and at 5.02 eV all of them do, a spread of 0.10 eV. By axis, it is first reached at 4.92 eV across c and 5.02 eV along c.", "Up to 12 eV, the mean ε₂, smoothed by 0.1 eV, has peaks of 6.2 at 5.4 eV, 5.7 at 6.5 eV, 2.2 at 8.1 eV and 3.9 at 9.8 eV.", "Spin–orbit coupling, which is left out, narrows the least direct gap by 1.21 eV, and may move the onsets by as much."]}, "run_times": {"this_property": ["HSE06 single point with band energies (9 atoms, 3×3×3 k-mesh, bands at 5 k-points): 11 s on 16 vCPUs (Intel Xeon).", "r²SCAN+rVV10 single point with independent-particle optics (9 atoms, 80 k-points, 87 bands, k·p interpolation between the k-points): 49 s on 4 vCPUs (Intel Xeon).", "r²SCAN+rVV10 single point with independent-particle optics (9 atoms, 80 k-points, 1 k-point for the optics, 28 empty bands): 27 s on 4 vCPUs (Intel Xeon).", "Together these used 8.0 vCPU-minutes."]}}